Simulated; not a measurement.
{"formula": "LaMn5Si3", "space_group": "Cmcm", "property": "magnetic ground state among collinear orders", "method": {"name": "r²SCAN", "program": "dft", "known_error": "On metals of V to Ni other than oxides and halides in our tests, it told rightly whether a magnet has a net moment or is an antiferromagnet in 82 of 96, made strong magnets' net moments 14% too large on average, and gave moments to 13 of 22 that have no magnetic order. Its competing phases and elements may have used any of our builds. Put on one zero, their energies agreed within 0.13 meV per atom in nine of ten, but about one magnetic run in fifty ended in another state."}, "notes": ["The moments are spins alone, and a site's is that within a sphere whose radius is about 0.4 of its atom's shortest bond.", "A label such as Mn1 counts that element's sites, in the structure's order.", "Plain r²SCAN's moments in the antiferromagnetic metals that we tested were about right where the measured ones are large, but 1 to 2 μB too high where those are about 2 μB or less. Plain r²SCAN also gives moments, small or large, to many metals that have no magnetic order.", "r²SCAN's large moments on Mn made several metals' volumes over 5% too large in our tests."], "caution": "Some of these results are doubtful; see the notes after them.", "values": {"magnetic_order": "antiferromagnetic", "kind_of_order_is_decided_in_this_method": true, "net_moment_μB_per_formula_unit": 0.0, "site_moments_μB": {"Mn1": [3.31, -3.31], "Mn2": [3.15, -3.15], "Mn3": [3.27, -3.27]}, "list_of_orders": [{"order": "spins opposed in none of the Mn1–Mn2 pairs at 2.56 Å, none of the Mn3–Mn3 pairs at 2.64 Å, all of the Mn1–Mn3 pairs at 2.68 Å and all of the Mn2–Mn2 pairs at 2.84 Å", "energy_meV_per_magnetic_atom": -15.9}, {"order": "the ground state's order (spins opposed in none of the Mn1–Mn2 pairs at 2.56 Å, all of the Mn3–Mn3 pairs at 2.64 Å, all of the Mn1–Mn3 pairs at 2.68 Å and all of the Mn2–Mn2 pairs at 2.84 Å)", "energy_meV_per_magnetic_atom": -8.0}, {"order": "spins opposed in half of the Mn1–Mn2 pairs at 2.56 Å, half of the Mn3–Mn3 pairs at 2.64 Å, 3/4 of the Mn1–Mn3 pairs at 2.68 Å and all of the Mn2–Mn2 pairs at 2.84 Å", "energy_meV_per_magnetic_atom": -7.5}, {"order": "spins opposed in none of the Mn1–Mn2 pairs at 2.56 Å, none of the Mn3–Mn3 pairs at 2.64 Å, all of the Mn1–Mn3 pairs at 2.68 Å and none of the Mn2–Mn2 pairs at 2.84 Å", "energy_meV_per_magnetic_atom": 0}, {"order": "spins opposed in all of the Mn1–Mn2 pairs at 2.56 Å, all of the Mn3–Mn3 pairs at 2.64 Å, all of the Mn1–Mn3 pairs at 2.68 Å and all of the Mn2–Mn2 pairs at 2.84 Å", "energy_meV_per_magnetic_atom": 5.4}]}, "structure": {"cell": {"a": 3.933, "b": 12.745, "c": 11.958}, "sites": [["La", "4c", 0, 0.1658, 0.25], ["Mn", "4a", 0, 0, 0], ["Mn", "8f", 0, 0.194, 0.5547], ["Mn", "8f", 0, 0.4432, 0.1459], ["Si", "4c", 0, 0.8712, 0.25], ["Si", "8f", 0, 0.3827, 0.5514]], "relaxed_in": "r²SCAN", "starting_structure": "a calculated one from the Alexandria database"}, "ground_state": {"method": "r²SCAN", "program": "dft", "energy_above_hull_meV_per_atom": 65}, "notes_on_the_results": {"notes": ["By their coarse meshes of k-points, the list's energies can be several meV off.", "Spins are opposed in all of the Mn3–Mn3 pairs at 2.49 Å and in none of the Mn1–Mn2 pairs at 2.56 Å.", "This is the lowest state found from 76 collinear starts. The list's distances and energies, per Mn, are from rougher runs with fewer k-points, on the structure relaxed from parallel spins. With the two compared states relaxed and with the full k-points, this state lies 31 meV per Mn below the state that parallel spins led to. The order that is lowest in the list ends 7.7 meV per Mn above this one. Some spins of a parallel start turned over by themselves, so there is no relaxed parallel state to compare with. The list leaves out further states, from −4.2 up.", "This order ends lower than in the list, after a relaxation that strains the crystal by up to 2.2% and shifts atoms by up to 0.13 Å."]}}